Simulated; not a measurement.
{"formula": "K2MnF5·H2O", "space_group": "P2_1/m", "property": "electronic permittivity and Born charges", "method": {"name": "HSE06 perturbation theory, with the ions held, on the structure from r²SCAN+U (U = 1.7 eV on Mn), in its magnetic order", "program": "dft", "known_error": "In our tests of HSE06 on 15 magnetic insulators, beside four in which it gave no value or didn't finish, the electronic permittivity was typically 6% from the measured one, and no crystal's mean error was much over 10%, except in two compounds of Eu, whose values were 20 and 51% too high, but no tested crystal was molecular or hydrogen-bonded."}, "notes": ["The indices and the reflectance, at normal incidence, hold well below the gap and above the vibrations, and the polarisability is by Clausius and Mossotti's relation. A single permittivity is a mean over directions, and the single index and the reflectance follow from the mean electronic permittivity. The principal indices are listed lowest first, and the birefringence is their spread.", "Tensors have x along a and y in the plane of a and b, and a Born tensor is that of the atom at its site's listed position, with a row for each direction of the field. An element's sites are numbered in the structure's order.", "The structure's stability wasn't tested in HSE06.", "The remaining notes are on the crystal's structure and ground state.", "In our tests on five chlorides and bromides, the gap in r²SCAN with a U was up to 1.5 eV too narrow. We have tested no fluoride, whose gap may be several eV too narrow.", "r²SCAN+U can choose the wrong magnetic order, or give one to a crystal that really has none."], "structure": {"cell": {"a": 5.87, "b": 8.254, "c": 6.102, "beta": 96.93}, "sites": [["K", "2e", 0.0853, 0.25, 0.5269], ["K", "2e", 0.4993, 0.25, 0.1023], ["Mn", "2a", 0, 0, 0], ["O", "2e", 0.5661, 0.25, 0.5533], ["H", "4f", 0.3663, 0.6551, 0.3691], ["F", "2e", 0.946, 0.25, 1.0171], ["F", "4f", 0.2016, 0.0112, 0.2639], ["F", "4f", 0.2436, 0.0329, 0.8394]], "relaxed_in": "r²SCAN+U (U = 1.7 eV on Mn)", "starting_structure": "a measured one from the Crystallography Open Database"}, "values": {"electronic_permittivity": 2.07, "refractive_index": 1.44, "principal_refractive_indices": [1.436, 1.438, 1.446], "birefringence": 0.009, "reflectance_below_the_gap": 0.033, "electronic_polarisability_Å3_per_formula_unit": 9.23, "electronic_permittivity_tensor": [[2.09, 0, 0.01], [0, 2.06, 0], [0.01, 0, 2.07]], "born_charges_e": [{"site": "K1", "mean": 1.18, "tensor": [[1.05, 0, -0.07], [0, 1.17, 0], [-0.04, 0, 1.32]]}, {"site": "K2", "mean": 1.18, "tensor": [[1.31, 0, 0.06], [0, 1.18, 0], [0.01, 0, 1.05]]}, {"site": "Mn", "mean": 2.94, "tensor": [[2.99, 0.1, 0], [0, 2.9, -0.1], [0, 0, 2.93]]}, {"site": "O", "mean": -0.98, "tensor": [[-1.02, 0, 0.02], [0, -1.0, 0], [0.01, 0, -0.92]]}, {"site": "H", "mean": 0.53, "tensor": [[0.49, 0.23, 0.05], [0.17, 0.68, 0.16], [0.08, 0.23, 0.4]]}, {"site": "F1", "mean": -1.16, "tensor": [[-0.79, 0, 0], [0, -1.96, 0], [0, 0, -0.73]]}, {"site": "F2", "mean": -1.08, "tensor": [[-0.94, 0.08, -0.42], [0.11, -0.98, 0.06], [-0.42, 0.04, -1.32]]}, {"site": "F3", "mean": -1.02, "tensor": [[-1.32, -0.1, 0.36], [-0.1, -0.85, 0.1], [0.36, 0.08, -0.9]]}]}, "measured": ["Measured: refractive index 1.425 (single crystal, at 589 nm, greatest principal value).", "Measured: refractive index 1.424 (single crystal, at 620 nm, greatest principal value).", "Measured: refractive index 1.431 (single crystal, at 486 nm, greatest principal value)."], "ground_state": {"method": "r²SCAN+U", "program": "dft", "energy_above_hull_meV_per_atom": 0, "magnetic_order": "antiferromagnetic"}, "run_times": {"this_property": ["HSE06 single point (22 atoms, 16 k-points, spin-polarised): 1.9 min on 16 vCPUs (AMD EPYC).", "HSE06 DFPT permittivity and Born charges with their ground state (22 atoms, 16 k-points, further k-points of its own for the field's response, spin-polarised): 5.3 min on 32 vCPUs (Intel Xeon).", "Together these used 3.3 vCPU-hours."]}}